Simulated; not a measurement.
{"material": "amorphous SiO₂/largely crystalline HfO₂ with an oxide layer of 75% Lu and 25% Nb", "family": "dipole layers between amorphous silica and largely crystalline hafnia", "design": {"dopant": "Lu", "codopant": "Nb", "share": 25}, "added_cations_1e14_per_cm2": {"Lu": 5.44, "Nb": 1.81}, "method": "Learned potentials made this structure. NEP89 quenched the two films, and PET-MAD relaxed them, and then, with every mass set to 25 u, melted the middle of the stack at 5000 K, held it at 3200 K for 4.5 ps, cooled it to 1400 K in 9 ps and then to 100 K, and relaxed it. r²SCAN at 500 eV (PAW, Γ point, dipole correction) then relaxed it for up to 12 steps, towards 0.12 eV/Å. Atoms tagged 0 stayed where the potentials put them, and those tagged 2 moved as one body. The undoped stacks' and crystalline oxides' values were calculated beforehand in the DFT code, with the same PAW files. A threshold shift is the vacuum step of a blank, which is the same stack with a layer of HfO₂, less this stack's.", "check_against_measurements": "This method missed its check: for six elements, differences between mean shifts were 0.32 V off, where 0.25 was allowed and predicting no change gives 0.44. That supports a large change's direction, and not its size. The other quantities are unchecked. No measured shift was compared for Lu. No measured shift was compared for Nb.", "limits": "There is no silicon channel, gate metal or fixed charge, and the layer was put at the interface by hand. The potentials have no explicit long-range electrostatics. PET-MAD's energies favour large dipoles more than r²SCAN's do, so it probably exaggerates differences between layers. The slab's free faces can set its gap. The melt's height is fixed by an assumed volume for each oxide, which the added thickness mostly repeats.", "note": "This is one small glass. Its step scatters from glass to glass by 0.6 to 1.2 V, depending on the layer, so only the mean of many is a prediction. A state's shares are as the DFT code divides it among the atoms, and another division would give other shares.", "zero_of_the_shifts": "The blank only adds HfO₂ to HfO₂, which should shift nothing, yet its vacuum step lies 0.26 ± 0.05 V from that of the stack with no layer, for an unknown cause. So the zero of these shifts is unsure by about that much, and those from the blank were mostly more negative than the measured ones. This layer's mean shift is negative from the blank and positive from the stack with no layer, so the calculation doesn't show which way it moves a threshold.", "threshold_shift_of_all_cells_V": {"mean": -0.088, "standard_error": 0.078, "cells": 126, "mean_from_the_stack_with_no_layer": 0.186}, "r2SCAN": {"vacuum_step_hafnia_less_silica_eV": -1.217, "slab_gap_eV": 3.866, "highest_filled_state_shares": {"Si": 0.0, "O": 0.91, "Hf": 0.02, "Lu": 0.07, "Nb": 0.0}, "lowest_empty_state_shares": {"Si": 0.01, "O": 0.33, "Hf": 0.04, "Lu": 0.01, "Nb": 0.61}, "threshold_shift_V": -0.649, "largest_force_left_eV_per_angstrom": 0.051, "dopants": {"Lu": {"effective_coordination_number": 5.75, "oxygen_bond_angstrom": 2.261, "share_of_its_oxygens_on_Si": 0.42, "share_of_its_oxygens_on_Hf": 0.54}, "Nb": {"effective_coordination_number": 4.35, "oxygen_bond_angstrom": 1.895, "share_of_its_oxygens_on_Si": 0.12, "share_of_its_oxygens_on_Hf": 0.5}}, "Si_O_Si_bridges": 43, "oxygens_on_one_Si": 10, "O_O_bonds": 0}, "structure_from_the_learned_potentials": {"cell_angstrom": [10.5, 10.5, 29.0], "elements": "Si O O O O Si O Si O O O O O O O O Si O O O O Si Si O Si Si Si Si O O O O O O O O O Si O O O Si Si O O O Si O Si Si Si Si O O Si O O O O O O O Si Si O O Si Si O Si O O O O O O O Hf O O O O O O Hf Hf Hf Hf Hf Hf Hf O O Hf Hf Hf Hf Hf Hf Hf Hf Hf Hf O O O O O Hf O O O Hf O O Hf O O O O O O O O O O O O O Hf O O Hf O O O O O Hf O O O O O Lu Lu O O O Lu O O Nb Nb O O O O Lu O O O Lu Lu O O", "tags": "0000011001100101111111111000100010000001101111100111010010010100111111102211121211121211122221211111122122122111212211122212221222112222111221121111111111111111111111", "positions_angstrom": [[9.438, 1.567, 7.305], [3.667, 6.087, 7.464], [10.252, 8.343, 5.684], [7.912, 2.169, 7.458], [0.241, 3.894, 8.586], [1.337, 5.425, 12.198], [0.227, 2.62, 19.129], [0.986, 3.529, 7.212], [6.335, 0.138, 7.219], [4.143, 2.967, 10.765], [5.989, 7.72, 11.976], [3.45, 8.221, 8.987], [4.907, 9.695, 5.327], [8.267, 9.49, 12.027], [9.073, 8.654, 8.183], [8.339, 3.558, 12.905], [9.555, 5.158, 16.463], [5.051, 0.644, 11.464], [0.754, 5.492, 10.676], [0.495, 6.213, 18.603], [6.656, 5.205, 11.391], [5.512, 6.341, 11.065], [4.257, 0.493, 12.896], [8.968, 4.385, 15.155], [10.105, 4.936, 9.651], [6.342, 1.71, 7.574], [2.511, 9.424, 8.397], [1.383, 8.343, 5.888], [8.207, 7.21, 13.327], [2.467, 2.821, 7.335], [5.47, 8.047, 7.268], [5.261, 2.635, 6.758], [6.779, 2.627, 11.232], [9.355, 0.16, 6.524], [1.267, 4.969, 6.538], [10.402, 2.577, 6.449], [9.43, 6.233, 8.924], [3.481, 10.419, 5.739], [10.253, 1.352, 8.699], [1.798, 10.326, 9.511], [5.417, 6.543, 9.446], [2.72, 5.62, 6.218], [9.662, 3.937, 13.758], [8.921, 4.144, 10.447], [5.784, 1.73, 9.087], [4.098, 6.144, 11.731], [9.909, 9.547, 11.782], [7.583, 8.795, 5.939], [6.082, 9.27, 6.404], [5.44, 1.979, 10.621], [2.733, 2.729, 11.529], [9.196, 7.732, 9.512], [2.229, 6.995, 5.454], [10.236, 8.443, 10.563], [9.071, 9.065, 6.595], [2.196, 9.582, 5.169], [0.159, 9.242, 13.15], [1.453, 8.596, 7.494], [3.56, 4.339, 5.551], [7.919, 7.487, 10.483], [3.37, 10.364, 7.379], [1.883, 6.706, 13.004], [4.518, 7.212, 8.276], [3.714, 2.834, 6.238], [5.447, 5.767, 14.297], [8.457, 6.281, 16.871], [7.62, 7.983, 12.023], [7.663, 3.951, 11.455], [10.308, 0.49, 11.164], [0.726, 0.975, 9.935], [2.994, 1.631, 12.739], [3.457, 1.497, 5.308], [0.195, 9.831, 21.805], [3.699, 2.057, 22.013], [1.529, 8.365, 15.717], [8.73, 0.488, 19.238], [2.05, 0.776, 19.951], [7.198, 0.585, 23.393], [9.592, 4.108, 17.67], [7.194, 9.83, 21.806], [10.435, 5.216, 13.111], [5.417, 3.335, 20.144], [2.032, 3.845, 20.045], [5.446, 6.991, 23.824], [7.202, 4.422, 19.721], [3.697, 0.583, 23.392], [9.154, 2.018, 17.979], [7.16, 9.814, 19.702], [1.836, 7.006, 17.179], [1.946, 8.422, 22.289], [8.947, 3.175, 22.309], [8.945, 4.549, 23.778], [1.948, 1.735, 23.829], [9.114, 7.406, 18.497], [5.446, 8.421, 22.289], [0.373, 10.0, 19.597], [2.044, 2.198, 18.437], [5.362, 2.089, 18.079], [5.21, 7.352, 18.382], [3.867, 4.743, 19.713], [3.653, 9.988, 19.569], [7.196, 5.841, 23.403], [3.696, 5.842, 23.403], [5.324, 8.612, 20.128], [8.946, 6.99, 23.824], [5.445, 9.796, 23.756], [0.136, 8.677, 18.004], [1.944, 4.549, 23.778], [5.447, 3.173, 22.31], [3.788, 3.48, 18.117], [5.685, 5.847, 19.679], [0.539, 0.655, 17.823], [0.196, 5.841, 23.402], [5.36, 8.425, 15.189], [3.694, 4.581, 21.824], [0.197, 0.585, 23.392], [5.6, 0.589, 19.52], [7.174, 8.324, 18.251], [7.26, 2.875, 18.31], [0.195, 4.583, 21.822], [5.446, 4.55, 23.778], [7.197, 4.583, 21.823], [1.967, 8.774, 20.094], [0.196, 2.06, 22.013], [8.949, 9.794, 23.757], [1.945, 6.991, 23.822], [3.185, 6.046, 16.004], [3.696, 7.305, 22.007], [0.195, 7.304, 22.006], [8.946, 8.42, 22.289], [8.69, 5.843, 19.69], [8.84, 3.388, 20.292], [1.948, 3.174, 22.309], [8.947, 1.733, 23.831], [7.196, 7.304, 22.006], [7.198, 2.059, 22.015], [3.339, 6.365, 18.658], [3.585, 0.885, 17.92], [10.479, 4.548, 19.675], [5.449, 1.734, 23.831], [1.947, 9.796, 23.757], [5.769, 6.094, 16.913], [9.026, 8.644, 20.165], [3.692, 9.83, 21.804], [0.034, 7.433, 14.224], [6.868, 1.774, 15.246], [8.85, 1.3, 16.14], [3.468, 3.551, 14.856], [1.451, 2.954, 16.595], [4.22, 10.067, 15.873], [5.942, 0.677, 16.73], [3.84, 8.797, 17.824], [1.969, 2.472, 14.913], [4.718, 4.928, 15.714], [2.224, 0.688, 15.303], [5.207, 0.947, 14.141], [2.2, 4.051, 12.29], [1.603, 2.228, 10.483], [0.066, 9.982, 16.057], [0.412, 5.936, 16.003], [3.694, 9.546, 13.254], [9.086, 8.54, 15.559], [4.004, 7.428, 13.444], [7.194, 7.404, 15.332], [0.253, 2.765, 13.984], [5.774, 3.314, 16.188]]}, "structure_after_r2SCAN": {"cell_angstrom": [10.5, 10.5, 29.0], "elements": "Si O O O O Si O Si O O O O O O O O Si O O O O Si Si O Si Si Si Si O O O O O O O O O Si O O O Si Si O O O Si O Si Si Si Si O O Si O O O O O O O Si Si O O Si Si O Si O O O O O O O Hf O O O O O O Hf Hf Hf Hf Hf Hf Hf O O Hf Hf Hf Hf Hf Hf Hf Hf Hf Hf O O O O O Hf O O O Hf O O Hf O O O O O O O O O O O O O Hf O O Hf O O O O O Hf O O O O O Lu Lu O O O Lu O O Nb Nb O O O O Lu O O O Lu Lu O O", "tags": "0000011001100101111111111000100010000001101111100111010010010100111111102211121211121211122221211111122122122111212211122212221222112222111221121111111111111111111111", "positions_angstrom": [[9.438, 1.567, 7.305], [3.667, 6.087, 7.464], [10.252, 8.343, 5.684], [7.912, 2.169, 7.458], [0.241, 3.894, 8.586], [1.271, 5.363, 12.097], [0.217, 2.528, 18.873], [0.986, 3.529, 7.212], [6.335, 0.138, 7.219], [4.091, 2.961, 10.687], [5.929, 7.698, 11.938], [3.45, 8.221, 8.987], [4.907, 9.695, 5.327], [8.122, 9.539, 11.943], [9.073, 8.654, 8.183], [8.269, 3.408, 12.753], [9.551, 5.016, 16.158], [4.938, 0.559, 11.289], [0.747, 5.453, 10.579], [0.482, 6.192, 18.197], [6.602, 5.176, 11.354], [5.429, 6.31, 11.089], [4.186, 0.394, 12.732], [8.993, 4.094, 14.956], [10.058, 4.913, 9.613], [6.342, 1.71, 7.574], [2.511, 9.424, 8.397], [1.383, 8.343, 5.888], [8.204, 7.251, 13.21], [2.467, 2.821, 7.335], [5.47, 8.047, 7.268], [5.261, 2.635, 6.758], [6.686, 2.584, 11.15], [9.355, 0.16, 6.524], [1.267, 4.969, 6.538], [10.402, 2.577, 6.449], [9.43, 6.233, 8.924], [3.481, 10.419, 5.739], [10.253, 1.352, 8.699], [1.778, 10.3, 9.522], [5.353, 6.508, 9.466], [2.72, 5.62, 6.218], [9.642, 3.74, 13.53], [8.847, 4.119, 10.36], [5.72, 1.701, 9.035], [4.03, 6.09, 11.78], [9.776, 9.588, 11.795], [7.583, 8.795, 5.939], [6.082, 9.27, 6.404], [5.354, 1.94, 10.547], [2.69, 2.712, 11.441], [9.171, 7.728, 9.507], [2.229, 6.995, 5.454], [10.152, 8.422, 10.646], [9.071, 9.065, 6.595], [2.196, 9.582, 5.169], [-0.101, 9.352, 13.255], [1.453, 8.596, 7.494], [3.56, 4.339, 5.551], [7.835, 7.52, 10.39], [3.37, 10.364, 7.379], [1.713, 6.696, 12.856], [4.518, 7.212, 8.276], [3.714, 2.834, 6.238], [5.559, 5.682, 14.105], [8.359, 6.024, 16.542], [7.533, 8.001, 11.925], [7.578, 3.903, 11.351], [10.262, 0.485, 11.153], [0.7, 0.947, 9.928], [2.936, 1.558, 12.6], [3.457, 1.497, 5.308], [0.169, 9.805, 21.391], [3.673, 2.031, 21.599], [1.519, 8.282, 15.326], [8.696, 0.45, 18.879], [2.034, 0.738, 19.574], [7.172, 0.559, 22.979], [9.681, 4.013, 17.382], [7.168, 9.805, 21.392], [10.343, 5.084, 12.938], [5.405, 3.312, 19.715], [2.021, 3.831, 19.622], [5.42, 6.966, 23.41], [7.208, 4.488, 19.287], [3.671, 0.558, 22.978], [9.176, 1.964, 17.654], [7.142, 9.747, 19.276], [1.838, 6.999, 16.842], [1.92, 8.396, 21.875], [8.921, 3.15, 21.895], [8.919, 4.524, 23.364], [1.922, 1.709, 23.415], [9.136, 7.456, 17.91], [5.421, 8.396, 21.875], [0.372, 9.96, 19.223], [2.009, 2.177, 18.074], [5.385, 2.086, 17.771], [5.151, 7.33, 18.019], [3.858, 4.712, 19.307], [3.636, 9.98, 19.216], [7.17, 5.816, 22.989], [3.67, 5.816, 22.989], [5.303, 8.578, 19.729], [8.92, 6.965, 23.41], [5.419, 9.77, 23.342], [0.295, 8.646, 17.649], [1.918, 4.524, 23.364], [5.422, 3.148, 21.896], [3.793, 3.479, 17.689], [5.617, 5.863, 19.365], [0.517, 0.643, 17.454], [0.17, 5.815, 22.988], [5.259, 8.309, 15.138], [3.668, 4.556, 21.41], [0.171, 0.559, 22.978], [5.594, 0.552, 19.18], [7.102, 8.258, 17.804], [7.28, 2.882, 17.906], [0.169, 4.557, 21.408], [5.42, 4.524, 23.363], [7.171, 4.558, 21.409], [1.962, 8.735, 19.743], [0.171, 2.034, 21.599], [8.923, 9.768, 23.343], [1.919, 6.965, 23.408], [3.213, 6.091, 15.529], [3.671, 7.28, 21.593], [0.169, 7.279, 21.591], [8.921, 8.395, 21.875], [8.668, 5.869, 19.191], [8.797, 3.404, 19.888], [1.922, 3.148, 21.895], [8.921, 1.708, 23.417], [7.17, 7.279, 21.592], [7.172, 2.034, 21.6], [3.303, 6.31, 18.234], [3.594, 0.882, 17.578], [10.456, 4.541, 19.284], [5.423, 1.708, 23.417], [1.922, 9.771, 23.343], [5.74, 5.917, 16.698], [9.01, 8.593, 19.693], [3.666, 9.804, 21.39], [-0.084, 7.326, 14.032], [6.914, 1.679, 14.944], [8.871, 1.164, 15.818], [3.458, 3.469, 14.61], [1.372, 2.943, 16.253], [4.209, 10.074, 15.67], [5.995, 0.616, 16.465], [3.728, 8.764, 17.508], [1.952, 2.393, 14.606], [4.723, 4.811, 15.44], [2.204, 0.641, 15.077], [5.185, 0.868, 13.918], [2.167, 4.013, 12.243], [1.545, 2.234, 10.422], [0.048, 9.952, 15.689], [0.358, 5.854, 15.669], [3.619, 9.471, 13.156], [9.075, 8.307, 15.716], [3.797, 7.334, 13.538], [7.079, 7.266, 15.199], [0.239, 2.572, 13.632], [5.777, 3.212, 15.834]]}, "run_times": ["melt and quench of 2 cells with the learned potential PET-MAD, 64 runs (166 atoms): 3,004 to 6,030 s each on 4 vCPUs (AMD EPYC).", "r²SCAN relaxation, 127 runs (166 atoms): 113 to 1,209 s each on 16 vCPUs (AMD EPYC, Intel Xeon).", "HSE06 single point, 4 runs (166 atoms): 428 to 587 s each on 16 vCPUs (AMD EPYC)."]}